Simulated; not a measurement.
{"formula": "VZn", "space_group": "Cmme", "property": "Bader charges", "method": {"name": "r²SCAN, with Bader's analysis of the density", "program": "our DFT code", "known_error": "In our tests on over 100 crystals, our DFT code's and VASP's mean charges of an element differed by 0.01 e in the median, and by about 0.3 e at most, in perchlorates, where our DFT code's match a calculation with all the electrons."}, "notes": ["A Bader charge is not an oxidation state: in a salt it's usually smaller, and in an alloy it also counts how the atoms share the space.", "Our own script averages the atoms' charges, and gives any maximum of the density on a bond between two like atoms of a non-metal or metalloid to those atoms.", "Electrons between the atoms, as in an electride, count as an atom's unless the density has a maximum there."], "values": {"mean_charges_e": {"V": 0.29, "Zn": -0.29}, "mean_basin_volumes_Å3": {"V": 12.5, "Zn": 14.4}}, "structure": {"cell": {"a": 3.181, "b": 4.032, "c": 8.411}, "sites": [["V", "4g", 0, 0.25, 0.1203], ["Zn", "4g", 0, 0.25, 0.6266]], "relaxed_in": "r²SCAN", "starting_structure": "a calculated one from the Alexandria database"}, "ground_state": {"method": "r²SCAN", "program": "our DFT code", "energy_above_hull_meV_per_atom": 42, "magnetic_order": "none"}, "run_times": {"this_property": ["Our DFT code, r²SCAN single point with Bader charges (4 atoms, 4,056 k-points): 37 s on 4 vCPUs (AMD EPYC)."]}}